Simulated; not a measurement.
{"formula": "WRu2Ir", "space_group": "Cmcm", "property": "Mössbauer parameters", "of": {"nucleus": "193Ir"}, "method": {"name": "r²SCAN", "program": "dft", "known_error": "These runs use's own PAW data, which differ from the ground state's."}, "notes": ["Spin–orbit coupling is left out, which can move the gradients at and beside W and Ir. In our tests it moved some heavy elements' by next to nothing, and Bi's in Bi₂Se₃ by over half."], "caution": "The crystal's structure or ground state is in some doubt; see the notes after the results.", "structure": {"cell": {"a": 5.489, "b": 9.465, "c": 4.357}, "sites": [["W", "4c", 0, 0.1644, 0.25], ["Ru", "8g", 0.2488, 0.9183, 0.25], ["Ir", "4c", 0, 0.6662, 0.25]], "relaxed_in": "r²SCAN", "starting_structure": "a guess, made by putting other elements into another crystal's structure, and relaxing or resizing it with learned potentials"}, "values": {"sites": {"Ir": {"isomer_shift_mm_per_s": 1.13, "quadrupole_splitting_mm_per_s": -1.39, "Vzz_1e21_V_per_m2": -8.96, "asymmetry": 0.21, "Vzz_axis": "along c"}}}, "ground_state": {"method": "r²SCAN", "program": "dft", "energy_above_hull_meV_per_atom": 0, "magnetic_order": "none"}, "notes_on_the_results": {"notes": ["The parameters are for atoms at rest. Velocities are for the γ ray of 73 keV. The splitting has the sign of eQVzz, for the ground level's tabulated quadrupole moment Q of +751 mb (Stone, IAEA, INDC(NDS)-0833, 2021).", "By Löwdin's projections in the DFT code, Ir's d orbitals hold 7.84 electrons, and dxy + dx²−y² − (dxz + dyz)/2 − dz² is −0.01, with z along the axis of Vzz. These counts move charge from anions to cations, so they compare only between sites with like neighbours, and to about 0.03 electron. A positive imbalance makes Vzz more positive, but uneven p orbitals, which aren't counted, often outweigh it.", "The isomer shift is against Ir metal, from the density at the nucleus by a straight line that is fitted to the measured shifts of 7 sites. So few sites make the known error itself unsure, and five of them are complex ions, which we calculated in salts of our own choice.", "The remaining notes are on the crystal's structure and ground state.", "Learned potentials relaxed some other structures of this formula and put them higher, and DFT didn't calculate them, so one may still be lower."]}, "run_times": {"this_property": ["r²SCAN single point with electric field gradients (8 atoms, 3,744 k-points): 3.6 min on 4 vCPUs (Intel Xeon).", "r²SCAN single point with electric field gradients on a coarser k-mesh as a check (8 atoms, 1,728 k-points): 54 s on 4 vCPUs (Intel Xeon).", "r²SCAN single point (8 atoms, 864 k-points): 51 s on 4 vCPUs (Intel Xeon).", "Together these used 21 vCPU-minutes."]}}